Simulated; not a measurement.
{"formula": "BaTiRuO6", "space_group": "P312", "property": "surface energy and band edges", "of": {"face": "(0 0 0 1)", "termination": "half a plane of Ba, with 3 O at 1.73 Å beneath it as cut"}, "method": {"name": "r²SCAN on a slab, with HSE06 for the band edges that are marked so", "program": "dft", "known_error": "Magnets with a gap are untested, and on ten faces of other crystals ionisation energies were on average 0.8 eV too low in r²SCAN and 0.4 eV off in HSE06, and up to 1.7 and 1.1 too low."}, "notes": ["The slab was started in the crystal's magnetic order, and no other was tried at the face.", "The moments are sizes, for each element's outermost atoms, however deep those lie. Each is within a sphere whose radius is about 0.4 of its atom's shortest bond, so a change in that bond at the face changes the value by that alone.", "The cut leaves half of one plane on each side, and a face that ends in a whole plane can have very different values.", "The cut breaks 12.9 Ba–O (2.68 to 2.76 Å) bonds per nm², for the two new faces together.", "The slab's atoms weren't shaken in DFT, so any distortion that orders the orbitals at the face may have been missed. In our tests with a U on six faces whose ions have a choice of orbitals, shaking lowered two surface energies, by 12 and 23%.", "The slab is bare and stoichiometric. A learned potential (PET-OMat) chose its cut and starting positions, from which r²SCAN relaxed it, with its middle held. A reconstruction may have been missed.", "The remaining notes are on the crystal's structure and ground state.", "r²SCAN can choose the wrong magnetic order, or give one to a crystal that really has none."], "caution": "Some of these results are doubtful; see the notes after them.", "structure": {"cell": {"a": 5.189, "c": 5.679}, "sites": [["Ba", "1a", 0, 0, 0], ["Ti", "1d", "1/3", "2/3", 0.5], ["Ru", "1f", "2/3", "1/3", 0.5], ["O", "6l", 0.4037, 0.0063, 0.6947]], "relaxed_in": "r²SCAN", "starting_structure": "a calculated one from the Alexandria database", "slab": {"atoms": 72, "thickness_A": 22.7, "surface_cell": {"a": 5.27, "b": 8.84, "gamma": 90.0}}}, "values": {"surface_energy_J_per_m2": null, "ionisation_energy_eV": 3.72, "electron_affinity_eV": 3.31, "ionisation_energy_hse06_eV": 4.65, "electron_affinity_hse06_eV": 3.06, "gap_at_face_eV": 0.42, "tensile_surface_stress_averaged_over_directions_N_per_m": -0.4, "outer_atoms_move_out_from_slab_middle_A": {"Ba": -0.52}, "moment_within_spheres_of_topmost_atoms_μB": {"Ru": 0.97}, "their_moment_within_spheres_in_the_crystal_μB": {"Ru": 1.03}}, "ground_state": {"method": "r²SCAN", "program": "dft", "energy_above_hull_meV_per_atom": 62, "magnetic_order": "antiferromagnetic", "kind_of_order_is_decided_in_this_method": false}, "notes_on_the_results": {"notes": ["Relaxed in a learned potential, the crystal would itself distort in this face's cell. That may have lowered the surface energy by up to 0.09 J/m², so it isn't given as a value. The slab's free planes may have distorted too, so its other values are less sure.", "The surface stress isn't converged with thickness: a thinner slab gives -0.8 N/m.", "The remaining notes are on the crystal's structure and ground state.", "The magnetic order is undecided, since the lowest states are too close to rank with confidence.", "A distortion to a lower symmetry strains the crystal by up to 2.6% and shifts atoms by up to 0.06 Å, which is averaged out in the structure that is given.", "Without a U, the gap in r²SCAN of a compound with moments on an open d shell can be several times too narrow.", "The ground state leaves out spin–orbit coupling, which is strong on Ru, and can change or remove the moments, and with them the order and any gap."]}, "run_times": {"this_property": ["The learned potential PET-OMat, first guess at the structure, which DFT may not use (18 atoms): 12 s on 4 vCPUs (Intel Xeon).", "The learned potential PET-OMat, screening and relaxations of candidate slabs, 6 runs: from 7 s (at most 96 atoms) to 7.0 min (at most 200 atoms, 5 faces) on 16 vCPUs, summing to 25 min.", "r²SCAN single point, 12 runs (spin-polarised): from 38 s (18 atoms, 112 k-points) to 38 min (144 atoms, 12 k-points, cell with vacuum) on 16 vCPUs (Intel Xeon), summing to 2.1 h.", "r²SCAN single point, 5 runs (spin-polarised, cell with vacuum): from 19 min (144 atoms, 33 k-points) to 55 min (252 atoms, 16 k-points) on 32 vCPUs (Intel Xeon), summing to 2.7 h.", "r²SCAN relaxation in a fixed cell, 5 runs (spin-polarised, cell with vacuum): from 5.6 min (36 atoms, 15 k-points, 14 steps) to 33 min (162 atoms, 4 k-points, 12 steps) on 16 vCPUs (Intel Xeon), summing to 76 min.", "r²SCAN relaxation in a fixed cell, 2 runs (spin-polarised, cell with vacuum): 25 min (144 atoms, 14 k-points, 11 steps) and 32 min (162 atoms, 9 k-points, 8 steps) on 32 vCPUs (Intel Xeon).", "r²SCAN single point with band energies (144 atoms, 33 k-points, bands at 14 k-points, spin-polarised, cell with vacuum): 27 min on 32 vCPUs (Intel Xeon).", "r²SCAN single point with band energies, 2 runs (spin-polarised): 12 s (18 atoms, 75 k-points, bands at 1 k-point) and 11 min (72 atoms, 24 k-points, bands at 29 k-points, cell with vacuum) on 16 vCPUs (Intel Xeon).", "r²SCAN single point with band energies (18 atoms, 30 k-points, bands at 1 k-point, spin-polarised): 24 s on 4 vCPUs (Intel Xeon).", "HSE06 single point with band energies (18 atoms, 30 k-points, bands at 3 k-points, spin-polarised): 47 s on 16 vCPUs (Intel Xeon).", "HSE06 single point (36 atoms, 8 k-points, spin-polarised, cell with vacuum): 4.4 min on 16 vCPUs (Intel Xeon).", "Together these used 196 vCPU-hours.", "These runs were for 4 cuts of its faces together."]}}